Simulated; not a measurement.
{"material": "amorphous Y₀.₆Ca₀.₄O₁.₃ on GaN", "family": "amorphous insulators on GaN and silicon carbide", "design": {"channel": "GaN", "host": "Y", "guest": "Ca", "share": 0.4, "nitrogen": 0}, "what": "one periodic stack of amorphous Y₀.₆Ca₀.₄O₁.₃ and GaN(0001), with two interfaces", "formula": "Ca19Ga120Y28H18N120O70", "method": "Quenched from the melt with the learned potential PET-MAD, and partly relaxed in r²SCAN with the channel's inner planes held. The barriers use this stack's line-up, HSE06 edges for the channel, and dielectric-dependent PBE0 edges for the vibrating glass. The channel is two mirrored halves, whose backs are capped with hydrogen and face each other across a gap.", "check_against_measurements": {"summary": "Barriers for holes were compared with 18 photoemission values from three groups, mostly of simple oxides on GaN. A change of insulator within one group's values was 0.63 eV off, against 1.03 eV for predicting no change, but among the metal oxides alone it was hardly better than predicting no change. Barriers for electrons failed the same check (1.6 eV off, no better than no change), and oxynitrides, the interface's own dipole and the other properties are unchecked.", "properties": {"barrier for holes": {"bar": "missed, with an error in a change of 0.63 eV, where 0.5 was allowed and predicting no change gives 1.03", "least_change_taken_as_resolved": "0.65 eV"}}, "failed": {"barrier for electrons": "an error in a change of 1.63 eV, against a bar of 0.50 and 1.60 for predicting no change"}}, "known_limit": "Against 12 measured cases on GaN and SiC, ten of this method's conduction edges were within about 0.8 eV, as often high as low. MgO's was about 3 eV too low, and that of an oxide of Al and Ti 1.5 eV too high. So a change in the barrier for electrons between insulators was no better than predicting none.", "caveats": ["By our own rule, a cell is partly crystallised if its cations' strongest Bragg peak is over half a perfect crystal's. Glassy ones have 0.15 to 0.4 of it, and some lie between.", "The hybrid's gaps of these glasses can miss those of real films by about 2 eV either way. Silica's is 9.9 eV against a measured 8.9 (Afanas'ev and Stesmans, 2000), and MgO's barriers on GaN are 2.3 eV for holes and 0.1 for electrons, against a measured 1.2 and 2.8 (Supardan and colleagues, 2019)."], "quench_ps": 13.8, "partly_crystallised": false, "strongest_bragg_peak_of_the_cations": 0.339, "barriers_ev": {"electrons": 0.995, "holes": 1.209}, "r2scan_gap_at_one_k_point_ev": 1.825, "largest_force_left_ev_angstrom": 0.179, "structure_from_learned_potential": {"lattice_angstrom": [[9.567, 5.524, 0.0], [-9.567, 5.524, 0.0], [0.0, 0.0, 51.032]], "sites_fractional": [["Ga", 0.0011, 0.5066, 0.5489], ["Ga", 0.1762, 0.8379, 0.5483], ["Ga", 0.0097, 0.9943, 0.5517], ["Ga", 0.1644, 0.3267, 0.5479], ["Ga", 0.3341, 0.6652, 0.5419], ["Ga", 0.3388, 0.1715, 0.5489], ["Ga", 0.5034, 0.5014, 0.5514], ["Ga", 0.6723, 0.8325, 0.5506], ["Ga", 0.5019, 0.0035, 0.5523], ["Ga", 0.669, 0.3353, 0.5527], ["Ga", 0.831, 0.6659, 0.5492], ["Ga", 0.8373, 0.1673, 0.5505], ["N", 0.1692, 0.6676, 0.5354], ["N", 0.3413, 0.0051, 0.5366], ["N", 0.1675, 0.1621, 0.5364], ["N", 0.3344, 0.4975, 0.537], ["N", 0.5027, 0.8354, 0.5384], ["N", 0.5067, 0.3383, 0.5374], ["N", 0.6652, 0.6665, 0.5367], ["N", 0.8405, 0.0008, 0.5385], ["N", 0.6694, 0.1675, 0.5388], ["N", 0.832, 0.4986, 0.5372], ["N", 0.0033, 0.8286, 0.5368], ["N", 0.0003, 0.3367, 0.5373], ["Ga", 0.1649, 0.6667, 0.4974], ["Ga", 0.3351, 0.0012, 0.4989], ["Ga", 0.1662, 0.1645, 0.4987], ["Ga", 0.3341, 0.4975, 0.4981], ["Ga", 0.5031, 0.8367, 0.4987], ["Ga", 0.5017, 0.3342, 0.4994], ["Ga", 0.6662, 0.6664, 0.499], ["Ga", 0.8354, 0.0006, 0.4998], ["Ga", 0.667, 0.1676, 0.5], ["Ga", 0.8319, 0.4991, 0.4992], ["Ga", 0.9999, 0.833, 0.499], ["Ga", 0.9992, 0.3334, 0.499], ["N", 0.0, 0.5, 0.4864], ["N", 0.1667, 0.8333, 0.4864], ["N", 0.0, 0.0, 0.4864], ["N", 0.1667, 0.3333, 0.4864], ["N", 0.3333, 0.6667, 0.4864], ["N", 0.3333, 0.1667, 0.4864], ["N", 0.5, 0.5, 0.4864], ["N", 0.6667, 0.8333, 0.4864], ["N", 0.5, 0.0, 0.4864], ["N", 0.6667, 0.3333, 0.4864], ["N", 0.8333, 0.6667, 0.4864], ["N", 0.8333, 0.1667, 0.4864], ["Ga", 0.0, 0.5, 0.448], ["Ga", 0.1667, 0.8333, 0.448], ["Ga", 0.0, 0.0, 0.448], ["Ga", 0.1667, 0.3333, 0.448], ["Ga", 0.3333, 0.6667, 0.448], ["Ga", 0.3333, 0.1667, 0.448], ["Ga", 0.5, 0.5, 0.448], ["Ga", 0.6667, 0.8333, 0.448], ["Ga", 0.5, 0.0, 0.448], ["Ga", 0.6667, 0.3333, 0.448], ["Ga", 0.8333, 0.6667, 0.448], ["Ga", 0.8333, 0.1667, 0.448], ["N", 0.1667, 0.6667, 0.4355], ["N", 0.3333, 1.0, 0.4355], ["N", 0.1667, 0.1667, 0.4355], ["N", 0.3333, 0.5, 0.4355], ["N", 0.5, 0.8333, 0.4355], ["N", 0.5, 0.3333, 0.4355], ["N", 0.6667, 0.6667, 0.4355], ["N", 0.8333, 1.0, 0.4355], ["N", 0.6667, 0.1667, 0.4355], ["N", 0.8333, 0.5, 0.4355], ["N", 0.0, 0.8333, 0.4355], ["N", 1.0, 0.3333, 0.4355], ["Ga", 0.1667, 0.6667, 0.3971], ["Ga", 0.3333, 1.0, 0.3971], ["Ga", 0.1667, 0.1667, 0.3971], ["Ga", 0.3333, 0.5, 0.3971], ["Ga", 0.5, 0.8333, 0.3971], ["Ga", 0.5, 0.3333, 0.3971], ["Ga", 0.6667, 0.6667, 0.3971], ["Ga", 0.8333, 1.0, 0.3971], ["Ga", 0.6667, 0.1667, 0.3971], ["Ga", 0.8333, 0.5, 0.3971], ["Ga", 0.0, 0.8333, 0.3971], ["Ga", 1.0, 0.3333, 0.3971], ["N", 0.0, 0.5, 0.3846], ["N", 0.1667, 0.8333, 0.3846], ["N", 0.0, 0.0, 0.3846], ["N", 0.1667, 0.3333, 0.3846], ["N", 0.3333, 0.6667, 0.3846], ["N", 0.3333, 0.1667, 0.3846], ["N", 0.5, 0.5, 0.3846], ["N", 0.6667, 0.8333, 0.3846], ["N", 0.5, 0.0, 0.3846], ["N", 0.6667, 0.3333, 0.3846], ["N", 0.8333, 0.6667, 0.3846], ["N", 0.8333, 0.1667, 0.3846], ["Ga", 0.0, 0.5, 0.3462], ["Ga", 0.1667, 0.8333, 0.3462], ["Ga", 0.0, 0.0, 0.3462], ["Ga", 0.1667, 0.3333, 0.3462], ["Ga", 0.3333, 0.6667, 0.3462], ["Ga", 0.3333, 0.1667, 0.3462], ["Ga", 0.5, 0.5, 0.3462], ["Ga", 0.6667, 0.8333, 0.3462], ["Ga", 0.5, 0.0, 0.3462], ["Ga", 0.6667, 0.3333, 0.3462], ["Ga", 0.8333, 0.6667, 0.3462], ["Ga", 0.8333, 0.1667, 0.3462], ["N", 0.1667, 0.6667, 0.3337], ["N", 0.3333, 1.0, 0.3337], ["N", 0.1667, 0.1667, 0.3337], ["N", 0.3333, 0.5, 0.3337], ["N", 0.5, 0.8333, 0.3337], ["N", 0.5, 0.3333, 0.3337], ["N", 0.6667, 0.6667, 0.3337], ["N", 0.8333, 1.0, 0.3337], ["N", 0.6667, 0.1667, 0.3337], ["N", 0.8333, 0.5, 0.3337], ["N", 0.0, 0.8333, 0.3337], ["N", 1.0, 0.3333, 0.3337], ["H", 0.3333, 1.0, 0.3137], ["H", 0.1667, 0.1667, 0.3137], ["H", 0.3333, 0.5, 0.3137], ["H", 0.5, 0.8333, 0.3137], ["H", 0.6667, 0.6667, 0.3137], ["H", 0.6667, 0.1667, 0.3137], ["H", 0.8333, 0.5, 0.3137], ["H", 0.0, 0.8333, 0.3137], ["H", 1.0, 0.3333, 0.3137], ["Ga", 0.001, 0.4994, 0.9982], ["Ga", 0.1654, 0.8348, 0.9958], ["Ga", 0.0002, 0.005, 0.9981], ["Ga", 0.1819, 0.3401, 0.9993], ["Ga", 0.3356, 0.6751, 0.998], ["Ga", 0.3325, 0.1661, 0.9988], ["Ga", 0.5033, 0.5016, 0.0093], ["Ga", 0.6592, 0.8272, 0.9983], ["Ga", 0.5026, 0.0056, 0.9969], ["Ga", 0.6689, 0.3398, 0.0002], ["Ga", 0.8369, 0.6709, 0.9992], ["Ga", 0.8325, 0.1663, 0.0072], ["N", 0.1655, 0.6675, 0.0111], ["N", 0.3343, 0.9995, 0.0112], ["N", 0.1681, 0.1685, 0.0125], ["N", 0.3391, 0.5101, 0.0136], ["N", 0.5013, 0.8399, 0.0119], ["N", 0.4985, 0.3315, 0.0137], ["N", 0.6708, 0.6696, 0.0137], ["N", 0.8283, 0.9958, 0.0121], ["N", 0.6676, 0.1716, 0.0128], ["N", 0.8373, 0.5035, 0.0126], ["N", 0.0018, 0.8389, 0.0116], ["N", 0.0053, 0.3331, 0.0117], ["Ga", 0.1668, 0.668, 0.0496], ["Ga", 0.3328, 0.9986, 0.0495], ["Ga", 0.1669, 0.1663, 0.0503], ["Ga", 0.3318, 0.5019, 0.0518], ["Ga", 0.5, 0.8345, 0.0499], ["Ga", 0.4992, 0.3301, 0.052], ["Ga", 0.6702, 0.6698, 0.0519], ["Ga", 0.8331, 0.9971, 0.0511], ["Ga", 0.6641, 0.1663, 0.0514], ["Ga", 0.8345, 0.5011, 0.0505], ["Ga", 0.0016, 0.8344, 0.0498], ["Ga", 0.0027, 0.3357, 0.0511], ["N", 0.0, 0.5, 0.0634], ["N", 0.1667, 0.8333, 0.0634], ["N", 0.0, 0.0, 0.0634], ["N", 0.1667, 0.3333, 0.0634], ["N", 0.3333, 0.6667, 0.0634], ["N", 0.3333, 0.1667, 0.0634], ["N", 0.5, 0.5, 0.0634], ["N", 0.6667, 0.8333, 0.0634], ["N", 0.5, 0.0, 0.0634], ["N", 0.6667, 0.3333, 0.0634], ["N", 0.8333, 0.6667, 0.0634], ["N", 0.8333, 0.1667, 0.0634], ["Ga", 0.0, 0.5, 0.1018], ["Ga", 0.1667, 0.8333, 0.1018], ["Ga", 0.0, 0.0, 0.1018], ["Ga", 0.1667, 0.3333, 0.1018], ["Ga", 0.3333, 0.6667, 0.1018], ["Ga", 0.3333, 0.1667, 0.1018], ["Ga", 0.5, 0.5, 0.1018], ["Ga", 0.6667, 0.8333, 0.1018], ["Ga", 0.5, 0.0, 0.1018], ["Ga", 0.6667, 0.3333, 0.1018], ["Ga", 0.8333, 0.6667, 0.1018], ["Ga", 0.8333, 0.1667, 0.1018], ["N", 0.1667, 0.6667, 0.1143], ["N", 0.3333, 1.0, 0.1143], ["N", 0.1667, 0.1667, 0.1143], ["N", 0.3333, 0.5, 0.1143], ["N", 0.5, 0.8333, 0.1143], ["N", 0.5, 0.3333, 0.1143], ["N", 0.6667, 0.6667, 0.1143], ["N", 0.8333, 1.0, 0.1143], ["N", 0.6667, 0.1667, 0.1143], ["N", 0.8333, 0.5, 0.1143], ["N", 0.0, 0.8333, 0.1143], ["N", 1.0, 0.3333, 0.1143], ["Ga", 0.1667, 0.6667, 0.1527], ["Ga", 0.3333, 1.0, 0.1527], ["Ga", 0.1667, 0.1667, 0.1527], ["Ga", 0.3333, 0.5, 0.1527], ["Ga", 0.5, 0.8333, 0.1527], ["Ga", 0.5, 0.3333, 0.1527], ["Ga", 0.6667, 0.6667, 0.1527], ["Ga", 0.8333, 1.0, 0.1527], ["Ga", 0.6667, 0.1667, 0.1527], ["Ga", 0.8333, 0.5, 0.1527], ["Ga", 0.0, 0.8333, 0.1527], ["Ga", 1.0, 0.3333, 0.1527], ["N", 0.0, 0.5, 0.1652], ["N", 0.1667, 0.8333, 0.1652], ["N", 0.0, 0.0, 0.1652], ["N", 0.1667, 0.3333, 0.1652], ["N", 0.3333, 0.6667, 0.1652], ["N", 0.3333, 0.1667, 0.1652], ["N", 0.5, 0.5, 0.1652], ["N", 0.6667, 0.8333, 0.1652], ["N", 0.5, 0.0, 0.1652], ["N", 0.6667, 0.3333, 0.1652], ["N", 0.8333, 0.6667, 0.1652], ["N", 0.8333, 0.1667, 0.1652], ["Ga", 0.0, 0.5, 0.2036], ["Ga", 0.1667, 0.8333, 0.2036], ["Ga", 0.0, 0.0, 0.2036], ["Ga", 0.1667, 0.3333, 0.2036], ["Ga", 0.3333, 0.6667, 0.2036], ["Ga", 0.3333, 0.1667, 0.2036], ["Ga", 0.5, 0.5, 0.2036], ["Ga", 0.6667, 0.8333, 0.2036], ["Ga", 0.5, 0.0, 0.2036], ["Ga", 0.6667, 0.3333, 0.2036], ["Ga", 0.8333, 0.6667, 0.2036], ["Ga", 0.8333, 0.1667, 0.2036], ["N", 0.1667, 0.6667, 0.2161], ["N", 0.3333, 1.0, 0.2161], ["N", 0.1667, 0.1667, 0.2161], ["N", 0.3333, 0.5, 0.2161], ["N", 0.5, 0.8333, 0.2161], ["N", 0.5, 0.3333, 0.2161], ["N", 0.6667, 0.6667, 0.2161], ["N", 0.8333, 1.0, 0.2161], ["N", 0.6667, 0.1667, 0.2161], ["N", 0.8333, 0.5, 0.2161], ["N", 0.0, 0.8333, 0.2161], ["N", 1.0, 0.3333, 0.2161], ["H", 0.3333, 1.0, 0.2361], ["H", 0.1667, 0.1667, 0.2361], ["H", 0.3333, 0.5, 0.2361], ["H", 0.5, 0.8333, 0.2361], ["H", 0.6667, 0.6667, 0.2361], ["H", 0.6667, 0.1667, 0.2361], ["H", 0.8333, 0.5, 0.2361], ["H", 0.0, 0.8333, 0.2361], ["H", 1.0, 0.3333, 0.2361], ["Y", 0.2584, 0.3846, 0.8952], ["Y", 0.923, 0.0528, 0.8874], ["Y", 0.1623, 0.0177, 0.9383], ["O", 0.2069, 0.8386, 0.5831], ["Y", 0.5097, 0.1942, 0.9379], ["O", 0.6569, 0.3536, 0.9653], ["O", 0.2265, 0.3741, 0.965], ["Ca", 0.7097, 0.6253, 0.822], ["O", 0.5054, 0.0051, 0.5887], ["O", 0.0124, 0.9601, 0.5872], ["O", 0.5897, 0.3968, 0.8061], ["O", 0.4778, 0.4329, 0.644], ["Ca", 0.1491, 0.5317, 0.7799], ["O", 0.2673, 0.4234, 0.8037], ["Y", 0.9434, 0.4242, 0.886], ["O", 0.2447, 0.1185, 0.8074], ["O", 0.2688, 0.0171, 0.687], ["Ca", 0.7158, 0.2381, 0.7128], ["Y", 0.695, 0.9336, 0.824], ["O", 0.8962, 0.3065, 0.6394], ["O", 0.4187, 0.636, 0.9097], ["O", 0.339, 0.0378, 0.9135], ["Ca", 0.3117, 0.839, 0.6708], ["Y", 0.3901, 0.3223, 0.831], ["O", 0.9691, 0.115, 0.8054], ["O", 0.1964, 0.2487, 0.8574], ["Y", 0.0111, 0.7184, 0.6051], ["Ca", 0.3683, 0.6427, 0.8329], ["O", 0.9076, 0.9952, 0.6516], ["O", 0.4677, 0.7536, 0.6556], ["O", 0.4355, 0.3661, 0.9125], ["Ca", 0.818, 0.8313, 0.9391], ["Y", 0.9546, 0.2155, 0.6722], ["O", 0.9388, 0.743, 0.8091], ["O", 0.7257, 0.6459, 0.9002], ["O", 0.6742, 0.836, 0.5863], ["Y", 0.3203, 0.02, 0.6098], ["O", 0.6415, 0.0912, 0.8078], ["O", 0.127, 0.5149, 0.8545], ["O", 0.199, 0.6088, 0.6824], ["O", 0.0206, 0.5413, 0.5846], ["Ca", 0.168, 0.6415, 0.9368], ["O", 0.8893, 0.2177, 0.8642], ["O", 0.8594, 0.5877, 0.6362], ["O", 0.8461, 0.8903, 0.8519], ["O", 0.7268, 0.9258, 0.9085], ["O", 0.6786, 0.9852, 0.6294], ["Ca", 0.3883, 0.9631, 0.7982], ["Ca", 0.7005, 0.2944, 0.832], ["O", 0.2172, 0.4535, 0.6291], ["Ca", 0.339, 0.1289, 0.7259], ["O", 0.3475, 0.6842, 0.9625], ["O", 0.2976, 0.5857, 0.7465], ["Ca", 0.4504, 0.563, 0.7703], ["Y", 0.3141, 0.3287, 0.61], ["Y", 0.1404, 0.4453, 0.7188], ["O", 0.1164, 0.8564, 0.853], ["O", 0.0563, 0.3117, 0.7556], ["Y", 0.6667, 0.5065, 0.6123], ["Y", 0.6044, 0.4266, 0.8853], ["O", 0.3394, 0.1674, 0.9634], ["Ca", 0.0972, 0.9672, 0.6591], ["Ca", 0.9762, 0.5222, 0.6647], ["O", 0.5369, 0.8321, 0.852], ["Y", 0.0519, 0.3097, 0.8346], ["O", 0.8513, 0.174, 0.5874], ["Ca", 0.5263, 0.8638, 0.9384], ["Ca", 0.4333, 0.5403, 0.9478], ["O", 0.1515, 0.833, 0.9602], ["Ca", 0.4959, 0.8112, 0.6094], ["Y", 0.0331, 0.3807, 0.6048], ["O", 0.18, 0.3319, 0.6877], ["O", 0.9903, 0.0274, 0.9628], ["Y", 0.1767, 0.2363, 0.7786], ["O", 0.4935, 0.4993, 0.5872], ["O", 0.815, 0.6556, 0.5847], ["O", 0.9559, 0.411, 0.8084], ["O", 0.6336, 0.7846, 0.9637], ["O", 0.3456, 0.1843, 0.5842], ["O", 0.1061, 0.1855, 0.9126], ["Y", 0.5954, 0.7351, 0.8837], ["O", 0.7413, 0.3032, 0.7537], ["O", 0.5315, 0.2638, 0.7037], ["Y", 0.6796, 0.1746, 0.6151], ["O", 0.4164, 0.0731, 0.7612], ["O", 0.17, 0.8346, 0.6376], ["O", 0.7181, 0.3473, 0.9097], ["O", 0.986, 0.4735, 0.9625], ["O", 0.3761, 0.3257, 0.7562], ["O", 0.5, 0.1235, 0.6397], ["Y", 0.0335, 0.9511, 0.8239], ["Y", 0.8586, 0.9934, 0.6066], ["O", 0.4942, 0.2421, 0.856], ["O", 0.6761, 0.3393, 0.5894], ["Y", 0.8308, 0.5093, 0.9419], ["O", 0.2507, 0.1445, 0.636], ["O", 0.9892, 0.6167, 0.9087], ["O", 0.8378, 0.5219, 0.856], ["O", 0.5069, 0.5277, 0.855], ["O", 0.5374, 0.0385, 0.9617], ["O", 0.9983, 0.9144, 0.9064], ["Y", 0.6863, 0.9014, 0.6658], ["Ca", 0.0302, 0.2687, 0.9453], ["O", 0.0955, 0.4271, 0.9123], ["Y", 0.0445, 0.6384, 0.8291], ["Y", 0.3289, 0.525, 0.6636], ["Y", 0.4279, 0.2258, 0.6661], ["O", 0.5936, 0.7313, 0.8024], ["O", 0.9361, 0.3693, 0.6968], ["Y", 0.9367, 0.7369, 0.8827], ["Y", 0.5558, 0.2894, 0.7681], ["Ca", 0.8453, 0.2238, 0.7794], ["O", 0.1518, 0.3101, 0.5831], ["Ca", 0.2898, 0.0598, 0.8743], ["O", 0.821, 0.6672, 0.9639], ["O", 0.2455, 0.7216, 0.8069], ["O", 0.7496, 0.0714, 0.6902]]}, "structure_after_r2scan": {"lattice_angstrom": [[9.567, 5.524, 0.0], [-9.567, 5.524, 0.0], [0.0, 0.0, 51.032]], "sites_fractional": [["Ga", 0.9996, 0.5041, 0.5491], ["Ga", 0.1715, 0.8362, 0.5485], ["Ga", 0.0064, 0.9955, 0.5517], ["Ga", 0.1626, 0.3265, 0.5479], ["Ga", 0.3318, 0.6643, 0.5419], ["Ga", 0.3362, 0.1702, 0.5492], ["Ga", 0.5005, 0.4994, 0.5517], ["Ga", 0.6682, 0.8302, 0.5507], ["Ga", 0.4982, 0.0015, 0.5523], ["Ga", 0.6671, 0.3338, 0.5527], ["Ga", 0.8291, 0.6655, 0.5501], ["Ga", 0.8337, 0.1644, 0.5506], ["N", 0.1665, 0.6665, 0.5357], ["N", 0.3377, 0.0032, 0.5368], ["N", 0.1661, 0.1623, 0.5365], ["N", 0.3328, 0.4967, 0.537], ["N", 0.5006, 0.8346, 0.5382], ["N", 0.5047, 0.3368, 0.5376], ["N", 0.6633, 0.6647, 0.5372], ["N", 0.8365, 0.9987, 0.5384], ["N", 0.6667, 0.166, 0.5389], ["N", 0.831, 0.4986, 0.5376], ["N", 0.9999, 0.8286, 0.5371], ["N", 0.9972, 0.3342, 0.5373], ["Ga", 0.1645, 0.6667, 0.4976], ["Ga", 0.3346, 0.0011, 0.499], ["Ga", 0.1662, 0.1646, 0.4988], ["Ga", 0.334, 0.4974, 0.4982], ["Ga", 0.5029, 0.8367, 0.4987], ["Ga", 0.5015, 0.334, 0.4996], ["Ga", 0.6662, 0.6661, 0.4993], ["Ga", 0.8348, 0.0003, 0.4998], ["Ga", 0.6667, 0.1674, 0.5001], ["Ga", 0.8318, 0.4994, 0.4995], ["Ga", 0.9993, 0.8329, 0.4992], ["Ga", 0.9988, 0.3331, 0.4991], ["N", 0.0, 0.5, 0.4864], ["N", 0.1667, 0.8333, 0.4864], ["N", 0.0, 0.0, 0.4864], ["N", 0.1667, 0.3333, 0.4864], ["N", 0.3333, 0.6667, 0.4864], ["N", 0.3333, 0.1667, 0.4864], ["N", 0.5, 0.5, 0.4864], ["N", 0.6667, 0.8333, 0.4864], ["N", 0.5, 0.0, 0.4864], ["N", 0.6667, 0.3333, 0.4864], ["N", 0.8333, 0.6667, 0.4864], ["N", 0.8333, 0.1667, 0.4864], ["Ga", 0.0, 0.5, 0.448], ["Ga", 0.1667, 0.8333, 0.448], ["Ga", 0.0, 0.0, 0.448], ["Ga", 0.1667, 0.3333, 0.448], ["Ga", 0.3333, 0.6667, 0.448], ["Ga", 0.3333, 0.1667, 0.448], ["Ga", 0.5, 0.5, 0.448], ["Ga", 0.6667, 0.8333, 0.448], ["Ga", 0.5, 0.0, 0.448], ["Ga", 0.6667, 0.3333, 0.448], ["Ga", 0.8333, 0.6667, 0.448], ["Ga", 0.8333, 0.1667, 0.448], ["N", 0.1667, 0.6667, 0.4355], ["N", 0.3333, 1.0, 0.4355], ["N", 0.1667, 0.1667, 0.4355], ["N", 0.3333, 0.5, 0.4355], ["N", 0.5, 0.8333, 0.4355], ["N", 0.5, 0.3333, 0.4355], ["N", 0.6667, 0.6667, 0.4355], ["N", 0.8333, 1.0, 0.4355], ["N", 0.6667, 0.1667, 0.4355], ["N", 0.8333, 0.5, 0.4355], ["N", 0.0, 0.8333, 0.4355], ["N", 1.0, 0.3333, 0.4355], ["Ga", 0.1667, 0.6667, 0.3971], ["Ga", 0.3333, 1.0, 0.3971], ["Ga", 0.1667, 0.1667, 0.3971], ["Ga", 0.3333, 0.5, 0.3971], ["Ga", 0.5, 0.8333, 0.3971], ["Ga", 0.5, 0.3333, 0.3971], ["Ga", 0.6667, 0.6667, 0.3971], ["Ga", 0.8333, 1.0, 0.3971], ["Ga", 0.6667, 0.1667, 0.3971], ["Ga", 0.8333, 0.5, 0.3971], ["Ga", 0.0, 0.8333, 0.3971], ["Ga", 1.0, 0.3333, 0.3971], ["N", 0.0, 0.5, 0.3846], ["N", 0.1667, 0.8333, 0.3846], ["N", 0.0, 0.0, 0.3846], ["N", 0.1667, 0.3333, 0.3846], ["N", 0.3333, 0.6667, 0.3846], ["N", 0.3333, 0.1667, 0.3846], ["N", 0.5, 0.5, 0.3846], ["N", 0.6667, 0.8333, 0.3846], ["N", 0.5, 0.0, 0.3846], ["N", 0.6667, 0.3333, 0.3846], ["N", 0.8333, 0.6667, 0.3846], ["N", 0.8333, 0.1667, 0.3846], ["Ga", 0.0, 0.5, 0.3462], ["Ga", 0.1667, 0.8333, 0.3462], ["Ga", 0.0, 0.0, 0.3462], ["Ga", 0.1667, 0.3333, 0.3462], ["Ga", 0.3333, 0.6667, 0.3462], ["Ga", 0.3333, 0.1667, 0.3462], ["Ga", 0.5, 0.5, 0.3462], ["Ga", 0.6667, 0.8333, 0.3462], ["Ga", 0.5, 0.0, 0.3462], ["Ga", 0.6667, 0.3333, 0.3462], ["Ga", 0.8333, 0.6667, 0.3462], ["Ga", 0.8333, 0.1667, 0.3462], ["N", 0.1667, 0.6667, 0.3337], ["N", 0.3333, 1.0, 0.3337], ["N", 0.1667, 0.1667, 0.3337], ["N", 0.3333, 0.5, 0.3337], ["N", 0.5, 0.8333, 0.3337], ["N", 0.5, 0.3333, 0.3337], ["N", 0.6667, 0.6667, 0.3337], ["N", 0.8333, 1.0, 0.3337], ["N", 0.6667, 0.1667, 0.3337], ["N", 0.8333, 0.5, 0.3337], ["N", 0.0, 0.8333, 0.3337], ["N", 1.0, 0.3333, 0.3337], ["H", 0.3333, 1.0, 0.3137], ["H", 0.1667, 0.1667, 0.3137], ["H", 0.3333, 0.5, 0.3137], ["H", 0.5, 0.8333, 0.3137], ["H", 0.6667, 0.6667, 0.3137], ["H", 0.6667, 0.1667, 0.3137], ["H", 0.8333, 0.5, 0.3137], ["H", 0.0, 0.8333, 0.3137], ["H", 1.0, 0.3333, 0.3137], ["Ga", 0.9976, 0.4973, 0.9984], ["Ga", 0.1626, 0.8329, 0.9953], ["Ga", 0.9978, 0.0017, 0.9981], ["Ga", 0.1785, 0.3377, 0.9992], ["Ga", 0.332, 0.6725, 0.9982], ["Ga", 0.3286, 0.1627, 0.9984], ["Ga", 0.5022, 0.5009, 0.009], ["Ga", 0.656, 0.8245, 0.9987], ["Ga", 0.4999, 0.0031, 0.9975], ["Ga", 0.6653, 0.337, 0.0003], ["Ga", 0.8343, 0.6685, 0.9995], ["Ga", 0.8302, 0.1649, 0.0074], ["N", 0.1624, 0.6659, 0.0112], ["N", 0.3317, 0.9975, 0.0112], ["N", 0.1653, 0.1663, 0.0123], ["N", 0.3369, 0.5076, 0.0134], ["N", 0.4983, 0.8374, 0.0122], ["N", 0.495, 0.3294, 0.0134], ["N", 0.6693, 0.6682, 0.014], ["N", 0.8262, 0.9943, 0.0121], ["N", 0.6651, 0.1696, 0.0129], ["N", 0.8339, 0.5008, 0.0127], ["N", 0.9998, 0.8366, 0.0116], ["N", 0.0033, 0.3317, 0.0119], ["Ga", 0.1661, 0.668, 0.0494], ["Ga", 0.3322, 0.9982, 0.0494], ["Ga", 0.1666, 0.166, 0.0502], ["Ga", 0.3316, 0.5017, 0.0516], ["Ga", 0.4994, 0.8341, 0.05], ["Ga", 0.4986, 0.3299, 0.0517], ["Ga", 0.67, 0.6694, 0.0519], ["Ga", 0.8329, 0.9968, 0.0509], ["Ga", 0.6636, 0.1661, 0.0514], ["Ga", 0.8342, 0.5009, 0.0504], ["Ga", 0.0015, 0.8341, 0.0496], ["Ga", 0.0025, 0.3356, 0.051], ["N", 0.0, 0.5, 0.0634], ["N", 0.1667, 0.8333, 0.0634], ["N", 0.0, 0.0, 0.0634], ["N", 0.1667, 0.3333, 0.0634], ["N", 0.3333, 0.6667, 0.0634], ["N", 0.3333, 0.1667, 0.0634], ["N", 0.5, 0.5, 0.0634], ["N", 0.6667, 0.8333, 0.0634], ["N", 0.5, 0.0, 0.0634], ["N", 0.6667, 0.3333, 0.0634], ["N", 0.8333, 0.6667, 0.0634], ["N", 0.8333, 0.1667, 0.0634], ["Ga", 0.0, 0.5, 0.1018], ["Ga", 0.1667, 0.8333, 0.1018], ["Ga", 0.0, 0.0, 0.1018], ["Ga", 0.1667, 0.3333, 0.1018], ["Ga", 0.3333, 0.6667, 0.1018], ["Ga", 0.3333, 0.1667, 0.1018], ["Ga", 0.5, 0.5, 0.1018], ["Ga", 0.6667, 0.8333, 0.1018], ["Ga", 0.5, 0.0, 0.1018], ["Ga", 0.6667, 0.3333, 0.1018], ["Ga", 0.8333, 0.6667, 0.1018], ["Ga", 0.8333, 0.1667, 0.1018], ["N", 0.1667, 0.6667, 0.1143], ["N", 0.3333, 1.0, 0.1143], ["N", 0.1667, 0.1667, 0.1143], ["N", 0.3333, 0.5, 0.1143], ["N", 0.5, 0.8333, 0.1143], ["N", 0.5, 0.3333, 0.1143], ["N", 0.6667, 0.6667, 0.1143], ["N", 0.8333, 1.0, 0.1143], ["N", 0.6667, 0.1667, 0.1143], ["N", 0.8333, 0.5, 0.1143], ["N", 0.0, 0.8333, 0.1143], ["N", 1.0, 0.3333, 0.1143], ["Ga", 0.1667, 0.6667, 0.1527], ["Ga", 0.3333, 1.0, 0.1527], ["Ga", 0.1667, 0.1667, 0.1527], ["Ga", 0.3333, 0.5, 0.1527], ["Ga", 0.5, 0.8333, 0.1527], ["Ga", 0.5, 0.3333, 0.1527], ["Ga", 0.6667, 0.6667, 0.1527], ["Ga", 0.8333, 1.0, 0.1527], ["Ga", 0.6667, 0.1667, 0.1527], ["Ga", 0.8333, 0.5, 0.1527], ["Ga", 0.0, 0.8333, 0.1527], ["Ga", 1.0, 0.3333, 0.1527], ["N", 0.0, 0.5, 0.1652], ["N", 0.1667, 0.8333, 0.1652], ["N", 0.0, 0.0, 0.1652], ["N", 0.1667, 0.3333, 0.1652], ["N", 0.3333, 0.6667, 0.1652], ["N", 0.3333, 0.1667, 0.1652], ["N", 0.5, 0.5, 0.1652], ["N", 0.6667, 0.8333, 0.1652], ["N", 0.5, 0.0, 0.1652], ["N", 0.6667, 0.3333, 0.1652], ["N", 0.8333, 0.6667, 0.1652], ["N", 0.8333, 0.1667, 0.1652], ["Ga", 0.0, 0.5, 0.2036], ["Ga", 0.1667, 0.8333, 0.2036], ["Ga", 0.0, 0.0, 0.2036], ["Ga", 0.1667, 0.3333, 0.2036], ["Ga", 0.3333, 0.6667, 0.2036], ["Ga", 0.3333, 0.1667, 0.2036], ["Ga", 0.5, 0.5, 0.2036], ["Ga", 0.6667, 0.8333, 0.2036], ["Ga", 0.5, 0.0, 0.2036], ["Ga", 0.6667, 0.3333, 0.2036], ["Ga", 0.8333, 0.6667, 0.2036], ["Ga", 0.8333, 0.1667, 0.2036], ["N", 0.1667, 0.6667, 0.2161], ["N", 0.3333, 1.0, 0.2161], ["N", 0.1667, 0.1667, 0.2161], ["N", 0.3333, 0.5, 0.2161], ["N", 0.5, 0.8333, 0.2161], ["N", 0.5, 0.3333, 0.2161], ["N", 0.6667, 0.6667, 0.2161], ["N", 0.8333, 1.0, 0.2161], ["N", 0.6667, 0.1667, 0.2161], ["N", 0.8333, 0.5, 0.2161], ["N", 0.0, 0.8333, 0.2161], ["N", 1.0, 0.3333, 0.2161], ["H", 0.3333, 1.0, 0.2361], ["H", 0.1667, 0.1667, 0.2361], ["H", 0.3333, 0.5, 0.2361], ["H", 0.5, 0.8333, 0.2361], ["H", 0.6667, 0.6667, 0.2361], ["H", 0.6667, 0.1667, 0.2361], ["H", 0.8333, 0.5, 0.2361], ["H", 0.0, 0.8333, 0.2361], ["H", 1.0, 0.3333, 0.2361], ["Y", 0.2395, 0.3688, 0.8965], ["Y", 0.9075, 0.039, 0.8883], ["Y", 0.1542, 0.0116, 0.9361], ["O", 0.1935, 0.8328, 0.5835], ["Y", 0.5012, 0.1823, 0.9383], ["O", 0.6469, 0.3439, 0.9655], ["O", 0.2173, 0.3667, 0.9648], ["Ca", 0.6852, 0.6034, 0.8232], ["O", 0.495, 0.9982, 0.5888], ["O", 0.0072, 0.9711, 0.5872], ["O", 0.5604, 0.3759, 0.8078], ["O", 0.4658, 0.4232, 0.6443], ["Ca", 0.128, 0.5049, 0.7812], ["O", 0.2435, 0.401, 0.8045], ["Y", 0.9225, 0.4069, 0.8865], ["O", 0.2177, 0.108, 0.8098], ["O", 0.2504, 0.0024, 0.6867], ["Ca", 0.6967, 0.2225, 0.7143], ["Y", 0.6798, 0.9183, 0.8255], ["O", 0.8809, 0.2904, 0.6404], ["O", 0.4008, 0.6305, 0.9104], ["O", 0.3339, 0.0251, 0.9123], ["Ca", 0.2918, 0.8221, 0.6718], ["Y", 0.3621, 0.2964, 0.834], ["O", 0.9399, 0.0924, 0.807], ["O", 0.1735, 0.2498, 0.8586], ["Y", 0.0047, 0.6998, 0.6063], ["Ca", 0.3499, 0.6206, 0.8344], ["O", 0.8899, 0.9813, 0.6523], ["O", 0.4497, 0.741, 0.6559], ["O", 0.4235, 0.3651, 0.9145], ["Ca", 0.8066, 0.8215, 0.9399], ["Y", 0.9399, 0.2017, 0.6734], ["O", 0.9132, 0.7249, 0.8108], ["O", 0.7076, 0.6304, 0.901], ["O", 0.6618, 0.8279, 0.5865], ["Y", 0.3082, 0.0134, 0.6099], ["O", 0.6174, 0.0651, 0.807], ["O", 0.0987, 0.4973, 0.8552], ["O", 0.1818, 0.5931, 0.6836], ["O", 0.0184, 0.5314, 0.5851], ["Ca", 0.1579, 0.6253, 0.9359], ["O", 0.8637, 0.1987, 0.8649], ["O", 0.8482, 0.5702, 0.6368], ["O", 0.8273, 0.8733, 0.8534], ["O", 0.7102, 0.9129, 0.909], ["O", 0.6624, 0.975, 0.6299], ["Ca", 0.396, 0.8942, 0.7892], ["Ca", 0.6809, 0.2782, 0.8326], ["O", 0.1979, 0.4323, 0.631], ["Ca", 0.3211, 0.1091, 0.7255], ["O", 0.3361, 0.6752, 0.9629], ["O", 0.2842, 0.5672, 0.7487], ["Ca", 0.4279, 0.5292, 0.7728], ["Y", 0.3055, 0.322, 0.6104], ["Y", 0.1253, 0.4306, 0.7202], ["O", 0.1006, 0.8316, 0.8538], ["O", 0.0339, 0.2934, 0.7564], ["Y", 0.658, 0.4973, 0.6125], ["Y", 0.5852, 0.411, 0.8863], ["O", 0.3288, 0.1564, 0.963], ["Ca", 0.0821, 0.9554, 0.6588], ["Ca", 0.9576, 0.5024, 0.6661], ["O", 0.5147, 0.8199, 0.8533], ["Y", 0.0269, 0.292, 0.8355], ["O", 0.8417, 0.1644, 0.5877], ["Ca", 0.513, 0.8518, 0.939], ["Ca", 0.4242, 0.5305, 0.9476], ["O", 0.1454, 0.8293, 0.9599], ["Ca", 0.4827, 0.8039, 0.6095], ["Y", 0.02, 0.366, 0.6055], ["O", 0.1654, 0.3193, 0.6891], ["O", 0.983, 0.0187, 0.9628], ["Y", 0.1497, 0.2104, 0.7801], ["O", 0.4877, 0.4939, 0.5875], ["O", 0.8134, 0.6547, 0.5859], ["O", 0.9292, 0.3915, 0.8089], ["O", 0.6224, 0.7745, 0.9645], ["O", 0.3418, 0.1812, 0.5846], ["O", 0.0888, 0.1698, 0.9138], ["Y", 0.5783, 0.7218, 0.8847], ["O", 0.6991, 0.2679, 0.756], ["O", 0.5138, 0.2436, 0.7031], ["Y", 0.6683, 0.166, 0.6153], ["O", 0.3807, 0.0281, 0.7601], ["O", 0.1594, 0.825, 0.6379], ["O", 0.7014, 0.3337, 0.9104], ["O", 0.9753, 0.4658, 0.963], ["O", 0.3493, 0.2907, 0.7579], ["O", 0.4892, 0.1212, 0.639], ["Y", 0.0159, 0.9317, 0.826], ["Y", 0.8445, 0.9814, 0.6072], ["O", 0.478, 0.2197, 0.8575], ["O", 0.6729, 0.3354, 0.5894], ["Y", 0.8197, 0.4996, 0.9421], ["O", 0.2354, 0.134, 0.636], ["O", 0.9752, 0.6028, 0.9089], ["O", 0.8132, 0.5031, 0.8567], ["O", 0.4852, 0.5102, 0.8566], ["O", 0.5332, 0.0314, 0.9622], ["O", 0.9758, 0.8963, 0.9075], ["Y", 0.6692, 0.8906, 0.6662], ["Ca", 0.0165, 0.254, 0.9464], ["O", 0.0744, 0.4082, 0.913], ["Y", 0.0216, 0.6178, 0.8294], ["Y", 0.313, 0.5118, 0.6646], ["Y", 0.4125, 0.2149, 0.6661], ["O", 0.5645, 0.7137, 0.8041], ["O", 0.9196, 0.3532, 0.6986], ["Y", 0.9191, 0.7217, 0.8833], ["Y", 0.5132, 0.2404, 0.7728], ["Ca", 0.8231, 0.205, 0.78], ["O", 0.1502, 0.3142, 0.5831], ["Ca", 0.328, 0.9925, 0.8708], ["O", 0.812, 0.6578, 0.9643], ["O", 0.2237, 0.6924, 0.8077], ["O", 0.7357, 0.0573, 0.6914]]}, "definitions": "The barrier for holes is the channel's valence edge less the insulator's, and that for electrons is the insulator's conduction edge less the channel's. By our own rule, the glass's valence edge passes over one filled level for every 20 anions, which in oxides usually puts it 0.2 to 0.7 eV under the highest, and with nitrogen can put it further. Its conduction edge passes over up to as many empty levels that are spread over fewer than ten atoms.", "run_times": ["r²SCAN and HSE06 on the channel's crystal (4 atoms): 11 s on 16 vCPUs (Intel Xeon).", "melt, quench and vibrations of the glass with PET-MAD, 6 runs (99 atoms): 1,922 to 2,424 s each on 4 vCPUs (AMD EPYC).", "r²SCAN relaxation of the glass in the DFT code, 6 runs (99 atoms): 143 to 501 s each on 16 vCPUs (AMD EPYC).", "levels of the glass in the DFT code, once with HSE06 and twice with dielectric-dependent PBE0, 6 runs (99 atoms): 235 to 423 s each on 16 vCPUs (AMD EPYC, Intel Xeon).", "melt and quench of the insulator on the channel with PET-MAD, 10 runs (285 atoms): 767 to 13,696 s each on 16 vCPUs (AMD EPYC, Intel Xeon).", "r²SCAN relaxation of the stack in the DFT code, 10 runs (375 atoms): 377 to 1,070 s each on 16 vCPUs (AMD EPYC, Intel Xeon)."]}